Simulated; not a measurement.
{"formula": "K4Pa3USe8", "space_group": "R-3m", "property": "magnetic ground state among collinear orders", "method": {"name": "r²SCAN+rVV10", "program": "dft", "known_error": "On compounds of Ce, Yb and the actinides in our tests, it told rightly whether a magnet has a net moment or is an antiferromagnet in 29 of 41, and gave moments to 30 of 43 that have no magnetic order. Its competing phases and elements may have used any of our builds. Put on one zero, their energies agreed within 0.13 meV per atom in nine of ten, but about one magnetic run in fifty ended in another state."}, "notes": ["The moments are spins alone, and a site's is that within a sphere whose radius is about 0.4 of its atom's shortest bond.", "The values with spin–orbit coupling rest on a further run, with no atom moved and the spins started along c. All the others leave it out. A small change in an actinide's spin doesn't show that the coupling matters little.", "Few compounds of Pa have been made, so a missing competing phase is likelier than usual.", "A partly filled 5f shell has several states in r²SCAN, and a calculation can end in one that is up to 0.1 eV per atom above the lowest, with another gap and another ranking of the magnetic orders.", "The moments on protactinium and uranium are the spins alone, without the orbital moment, which opposes the spin and is usually as large or larger. The real moments on protactinium and uranium, and their order, may be quite different, or they may vanish.", "r²SCAN puts the filled 5f levels of protactinium and uranium too high and the empty ones too low, which can close a gap.", "r²SCAN+rVV10 can give a metal moments that are too large, or that the real one lacks, and can choose the wrong order."], "caution": "Some of these results are doubtful; see the notes after them.", "structure": {"cell": {"a": 8.33, "c": 23.249}, "sites": [["K", "3a", 0, 0, 0], ["K", "9e", 0.5, 0, 0], ["Pa", "9d", 0.5, 0, 0.5], ["U", "3b", 0, 0, 0.5], ["Se", "6c", 0, 0, 0.2392], ["Se", "18h", 0.1657, 0.8343, 0.0945]], "relaxed_in": "r²SCAN+rVV10", "starting_structure": "a calculated one from the Alexandria database"}, "values": {"magnetic_order": "antiferromagnetic", "kind_of_order_is_decided_in_this_method": true, "net_moment_μB_per_formula_unit": 0.0, "site_moments_μB": {"Pa": [1.35, -1.35], "U": [2.65, -2.65]}, "with_spin_orbit": {"sizes_of_spin_moments_μB": {"Pa": 1.25, "U": 2.52}}, "without_it_on_the_same_k_points": {"sizes_of_spin_moments_μB": {"Pa": 1.35, "U": 2.65}}, "list_of_orders": [{"order": "the ground state's order (spins opposed in none of the Pa–Pa pairs at 4.16 Å, none of the Pa–U pairs at 4.16 Å and all of the Pa–Pa pairs at 8.11 Å)", "energy_meV_per_magnetic_atom": -4.2}, {"order": "parallel spins", "energy_meV_per_magnetic_atom": 0}, {"order": "Pa opposed to U (spins opposed in none of the Pa–Pa pairs at 4.16 Å, all of the Pa–U pairs at 4.16 Å and none of the Pa–Pa pairs at 8.11 Å)", "energy_meV_per_magnetic_atom": 45}]}, "ground_state": {"method": "r²SCAN+rVV10", "program": "dft", "energy_above_hull_meV_per_atom": 19}, "notes_on_the_results": {"notes": ["By their coarse meshes of k-points, the list's energies can be several meV off.", "Spins are parallel out to 7.21 Å, and opposed in all of the Pa–Pa pairs at 8.11 Å and in all of the Pa–U pairs at 8.11 Å. The spins form alternating (001) layers, 7.7 Å apart.", "This is the lowest state found from 11 collinear starts. The list's distances and energies, per Pa or U atom, are from rougher runs with fewer k-points, on the structure relaxed from parallel spins. With the full k-points, and relaxed only where that promised a gain, this state lies 4.4 meV per Pa or U atom below parallel spins. Relaxing this order promised next to no gain, so its structure is the one to which the parallel start relaxed. The list leaves out further states, from +45 up.", "Spin–orbit coupling takes the ground state's density of states at the Fermi level from 0.37 to 0.54 per eV per atom. So large a change may come from a sharp peak, and is then unreliable."]}}